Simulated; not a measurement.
{"material": "amorphous SiO₂/largely crystalline HfO₂ with an oxide layer of 75% Tc and 25% Zr", "family": "dipole layers between amorphous silica and largely crystalline hafnia", "design": {"dopant": "Tc", "codopant": "Zr", "share": 25}, "added_cations_1e14_per_cm2": {"Tc": 5.44, "Zr": 1.81}, "method": "Learned potentials made this structure. NEP89 quenched the two films, and PET-MAD relaxed them, and then, with every mass set to 25 u, melted the middle of the stack at 5000 K, held it at 3200 K for 4.5 ps, cooled it to 1400 K in 9 ps and then to 100 K, and relaxed it. r²SCAN at 500 eV (PAW, Γ point, dipole correction) then relaxed it for up to 12 steps, towards 0.12 eV/Å. Atoms tagged 0 stayed where the potentials put them, and those tagged 2 moved as one body. The undoped stacks' and crystalline oxides' values were calculated beforehand in the DFT code, with the same PAW files. A threshold shift is the vacuum step of a blank, which is the same stack with a layer of HfO₂, less this stack's. In trials with Tc alone, no chain of bonds joined the silica to the hafnia in 8 of 11 cells. The shift of such a cell is that of two separate faces with the oxide between them, and not of a bonded gate stack.", "check_against_measurements": "This method missed its check: for six elements, differences between mean shifts were 0.32 V off, where 0.25 was allowed and predicting no change gives 0.44. That supports a large change's direction, and not its size. The other quantities are unchecked. No measured shift was compared for Tc. No measured shift was compared for Zr.", "limits": "There is no silicon channel, gate metal or fixed charge, and the layer was put at the interface by hand. The potentials have no explicit long-range electrostatics. PET-MAD's energies favour large dipoles more than r²SCAN's do, so it probably exaggerates differences between layers. The slab's free faces can set its gap. The melt's height is fixed by an assumed volume for each oxide, which the added thickness mostly repeats.", "note": "This is one small glass. Its step scatters from glass to glass by 0.6 to 1.2 V, depending on the layer, so only the mean of many is a prediction. A state's shares are as the DFT code divides it among the atoms, and another division would give other shares.", "zero_of_the_shifts": "The blank only adds HfO₂ to HfO₂, which should shift nothing, yet its vacuum step lies 0.26 ± 0.05 V from that of the stack with no layer, for an unknown cause. So the zero of these shifts is unsure by about that much, and those from the blank were mostly more negative than the measured ones. This layer's mean shift is negative from the blank and positive from the stack with no layer, so the calculation doesn't show which way it moves a threshold.", "r2SCAN": {"vacuum_step_hafnia_less_silica_eV": -0.034, "slab_gap_eV": 1.249, "highest_filled_state_shares": {"O": 0.95, "Si": 0.0, "Hf": 0.05, "Tc": 0.0, "Zr": 0.0}, "lowest_empty_state_shares": {"O": 0.49, "Si": 0.0, "Hf": 0.01, "Tc": 0.48, "Zr": 0.01}, "threshold_shift_V": -0.42, "largest_force_left_eV_per_angstrom": 0.258, "dopants": {"Tc": {"effective_coordination_number": 3.87, "oxygen_bond_angstrom": 1.717, "share_of_its_oxygens_on_Si": 0.04, "share_of_its_oxygens_on_Hf": 0.36}, "Zr": {"effective_coordination_number": 4.28, "oxygen_bond_angstrom": 2.021, "share_of_its_oxygens_on_Si": 0.2, "share_of_its_oxygens_on_Hf": 0.3}}, "Si_O_Si_bridges": 46, "oxygens_on_one_Si": 4, "O_O_bonds": 0}, "structure_from_the_learned_potentials": {"cell_angstrom": [10.5, 10.5, 32.0], "elements": "O O Si Si Si O O O Si O O Si O O Si O Si O Si Si O O O O O Si O Si O O O O Si O Si Si O O Si O O O O Si O O O O O O Si O O Si O O O O O O Si O Si O Si Si O O O Si Si O O O O O O O Hf O O Hf O Hf O Hf Hf O Hf O Hf Hf O O Hf O O O Hf O O O O O O Hf O O Hf O O Hf O O Hf O Hf O Hf O Hf Hf Hf O Hf O Hf O O O Hf O O O O O O O O O Hf O O Hf Tc O O O O O O Tc O O O O O O O O O O Zr O Tc Tc Tc O Tc O O O O Zr O O O", "tags": "111000111001100110111010000111100000001000100111101011110011111010111000221111211121221112211211222122211221112111112111122122111212121122111112111111111111111111111111111111111", "positions_angstrom": [[5.371, 9.19, 10.886], [9.494, 0.303, 11.09], [0.548, 5.9, 11.304], [5.177, 0.056, 7.08], [10.236, 8.836, 7.465], [8.065, 0.122, 8.779], [2.655, 3.577, 12.853], [1.492, 0.073, 10.539], [5.975, 2.687, 11.637], [1.141, 4.42, 7.859], [4.697, 5.555, 5.899], [1.464, 3.054, 11.896], [7.284, 4.363, 16.997], [2.021, 5.082, 5.494], [1.091, 3.98, 6.293], [1.347, 6.721, 12.455], [4.594, 7.843, 11.407], [6.965, 6.523, 7.042], [8.945, 9.823, 9.918], [4.803, 5.014, 9.699], [1.145, 6.183, 9.805], [5.476, 10.496, 8.642], [7.882, 6.639, 9.398], [4.266, 1.364, 6.68], [8.49, 2.088, 7.05], [3.159, 6.142, 6.025], [2.283, 10.496, 5.709], [5.302, 0.177, 10.224], [0.489, 4.331, 11.683], [1.932, 2.62, 10.398], [4.831, 6.542, 10.386], [9.384, 10.019, 6.67], [2.674, 8.983, 6.223], [4.204, 9.258, 6.8], [2.622, 1.268, 6.693], [8.585, 3.684, 6.706], [8.774, 4.814, 7.886], [2.877, 6.382, 7.612], [2.398, 1.179, 9.837], [6.706, 0.15, 6.473], [2.934, 7.616, 5.341], [1.292, 8.655, 7.054], [0.773, 9.415, 12.628], [8.154, 0.487, 7.201], [1.854, 2.555, 6.114], [8.161, 8.676, 10.802], [3.237, 4.708, 9.489], [5.332, 0.354, 17.726], [5.362, 3.82, 10.639], [9.471, 7.399, 7.273], [4.099, 3.513, 13.59], [7.084, 4.106, 6.115], [7.103, 6.224, 11.839], [0.467, 0.274, 11.76], [6.337, 1.277, 10.902], [4.939, 7.528, 12.964], [10.009, 3.853, 5.86], [5.543, 4.683, 8.263], [2.506, 8.292, 14.142], [9.589, 6.534, 11.389], [8.158, 7.046, 10.913], [7.063, 5.635, 14.362], [1.883, 8.228, 12.596], [2.164, 1.002, 8.252], [6.702, 5.04, 12.908], [2.068, 5.464, 8.675], [0.74, 1.705, 12.502], [3.884, 0.924, 10.379], [3.361, 0.398, 14.969], [8.352, 6.4, 7.905], [6.032, 5.204, 6.789], [10.206, 9.215, 9.046], [9.371, 3.384, 25.015], [1.865, 10.244, 24.396], [2.067, 1.77, 22.932], [6.988, 8.319, 14.67], [9.012, 10.251, 14.467], [3.934, 3.346, 15.167], [3.308, 8.645, 24.844], [9.974, 1.922, 23.058], [7.66, 4.603, 23.041], [6.083, 7.459, 22.627], [9.949, 8.728, 26.659], [5.862, 3.763, 23.583], [1.896, 1.65, 26.321], [3.076, 1.608, 24.658], [8.645, 8.775, 21.191], [5.059, 5.794, 23.772], [3.418, 1.571, 21.308], [4.125, 3.426, 24.81], [8.682, 1.465, 24.81], [8.751, 5.074, 21.371], [10.18, 5.187, 22.974], [6.806, 4.801, 25.555], [5.888, 10.495, 23.71], [7.722, 9.77, 16.94], [9.762, 7.078, 24.773], [7.208, 7.791, 26.586], [5.933, 6.665, 25.634], [3.174, 1.779, 19.24], [9.876, 10.22, 24.519], [1.5, 3.6, 24.521], [1.976, 8.696, 26.474], [6.898, 1.982, 23.924], [5.126, 3.093, 17.815], [0.622, 6.971, 26.234], [1.719, 6.86, 24.536], [10.298, 6.62, 20.869], [3.705, 5.136, 20.976], [2.863, 8.116, 22.917], [1.888, 5.075, 26.544], [3.564, 8.592, 20.94], [6.793, 7.096, 17.376], [2.049, 9.337, 16.742], [0.585, 0.238, 22.453], [7.688, 6.888, 21.427], [8.715, 5.288, 24.775], [10.121, 4.15, 15.815], [1.694, 3.064, 19.204], [4.686, 8.656, 15.998], [1.112, 6.935, 22.573], [3.019, 5.221, 24.835], [0.507, 3.433, 26.215], [10.284, 2.365, 18.389], [8.378, 8.588, 25.181], [9.891, 1.468, 26.502], [3.601, 4.252, 16.928], [9.205, 0.238, 21.14], [0.099, 8.744, 22.199], [7.375, 10.381, 25.178], [9.329, 2.047, 20.224], [9.912, 5.259, 26.556], [2.536, 10.292, 21.418], [5.392, 8.436, 24.397], [7.43, 6.949, 24.198], [2.472, 3.422, 21.12], [3.937, 6.811, 25.896], [4.303, 0.069, 25.082], [5.426, 1.376, 20.381], [4.764, 6.832, 21.215], [0.884, 3.448, 22.498], [4.995, 3.878, 21.779], [7.225, 9.168, 19.806], [0.683, 10.318, 26.108], [3.14, 9.328, 15.483], [9.539, 7.925, 15.819], [7.568, 9.143, 22.887], [9.717, 8.396, 19.234], [0.913, 6.476, 18.125], [4.463, 8.649, 19.143], [5.022, 4.894, 13.248], [7.175, 5.539, 18.179], [5.167, 9.306, 22.035], [0.801, 1.614, 20.778], [1.811, 3.492, 17.205], [2.416, 5.226, 22.727], [2.186, 6.899, 20.747], [1.812, 8.803, 19.332], [3.033, 8.354, 11.472], [7.173, 3.572, 12.371], [10.424, 3.9, 20.664], [7.423, 1.775, 18.685], [6.142, 8.907, 18.281], [8.632, 5.547, 19.089], [0.7, 7.498, 19.432], [10.209, 2.603, 16.468], [5.713, 1.721, 18.711], [0.702, 1.601, 15.553], [8.358, 9.07, 15.465], [4.933, 2.332, 12.837], [8.663, 1.975, 16.264], [4.224, 5.921, 16.063], [7.966, 3.335, 20.74], [5.458, 6.797, 14.74], [3.163, 4.672, 19.037], [4.593, 1.428, 22.966], [5.894, 5.181, 19.227]]}, "structure_after_r2SCAN": {"cell_angstrom": [10.5, 10.5, 32.0], "elements": "O O Si Si Si O O O Si O O Si O O Si O Si O Si Si O O O O O Si O Si O O O O Si O Si Si O O Si O O O O Si O O O O O O Si O O Si O O O O O O Si O Si O Si Si O O O Si Si O O O O O O O Hf O O Hf O Hf O Hf Hf O Hf O Hf Hf O O Hf O O O Hf O O O O O O Hf O O Hf O O Hf O O Hf O Hf O Hf O Hf Hf Hf O Hf O Hf O O O Hf O O O O O O O O O Hf O O Hf Tc O O O O O O Tc O O O O O O O O O O Zr O Tc Tc Tc O Tc O O O O Zr O O O", "tags": "111000111001100110111010000111100000001000100111101011110011111010111000221111211121221112211211222122211221112111112111122122111212121122111112111111111111111111111111111111111", "positions_angstrom": [[5.383, 9.212, 10.849], [9.545, 0.357, 11.04], [0.574, 5.915, 11.309], [5.177, 0.056, 7.08], [10.236, 8.836, 7.465], [8.065, 0.122, 8.779], [2.742, 3.607, 12.757], [1.543, 0.069, 10.545], [6.056, 2.702, 11.575], [1.141, 4.42, 7.859], [4.697, 5.555, 5.899], [1.509, 3.076, 11.864], [7.678, 4.684, 16.751], [2.021, 5.082, 5.494], [1.091, 3.98, 6.293], [1.37, 6.729, 12.47], [4.626, 7.863, 11.372], [6.965, 6.523, 7.042], [8.967, 9.852, 9.913], [4.807, 5.018, 9.693], [1.161, 6.199, 9.805], [5.476, 10.496, 8.642], [7.917, 6.695, 9.387], [4.266, 1.364, 6.68], [8.49, 2.088, 7.05], [3.159, 6.142, 6.025], [2.283, 10.496, 5.709], [5.32, 0.203, 10.214], [0.522, 4.347, 11.67], [1.931, 2.63, 10.358], [4.842, 6.553, 10.366], [9.384, 10.019, 6.67], [2.674, 8.983, 6.223], [4.204, 9.258, 6.8], [2.622, 1.268, 6.693], [8.585, 3.684, 6.706], [8.774, 4.814, 7.886], [2.877, 6.382, 7.612], [2.422, 1.19, 9.832], [6.706, 0.15, 6.473], [2.934, 7.616, 5.341], [1.292, 8.655, 7.054], [0.791, 9.422, 12.604], [8.154, 0.487, 7.201], [1.854, 2.555, 6.114], [8.198, 8.72, 10.817], [3.239, 4.716, 9.493], [5.487, 0.793, 17.343], [5.388, 3.8, 10.579], [9.471, 7.399, 7.273], [4.199, 3.586, 13.472], [7.084, 4.106, 6.115], [7.127, 6.262, 11.768], [0.5, 0.299, 11.749], [6.392, 1.276, 10.861], [5.046, 7.624, 12.919], [10.009, 3.853, 5.86], [5.543, 4.683, 8.263], [2.539, 8.345, 14.148], [9.623, 6.564, 11.383], [8.204, 7.092, 10.899], [7.186, 5.638, 14.246], [1.903, 8.235, 12.592], [2.164, 1.002, 8.252], [6.766, 5.048, 12.806], [2.068, 5.464, 8.675], [0.803, 1.726, 12.481], [3.915, 0.97, 10.371], [3.601, 0.442, 14.122], [8.352, 6.4, 7.905], [6.032, 5.204, 6.789], [10.206, 9.215, 9.046], [9.617, 3.889, 24.579], [2.111, 10.75, 23.96], [2.293, 2.277, 22.498], [7.462, 8.451, 14.175], [9.028, 10.764, 13.842], [4.076, 3.512, 15.053], [3.553, 9.15, 24.409], [10.213, 2.422, 22.601], [7.889, 5.092, 22.577], [6.326, 7.948, 22.196], [10.195, 9.234, 26.224], [6.099, 4.247, 23.154], [2.141, 2.155, 25.885], [3.322, 2.113, 24.222], [8.827, 9.356, 20.727], [5.3, 6.288, 23.335], [3.702, 2.125, 20.911], [4.37, 3.932, 24.375], [8.928, 1.971, 24.374], [8.974, 5.599, 20.929], [10.404, 5.704, 22.561], [7.052, 5.306, 25.12], [6.144, 10.991, 23.287], [7.776, 10.214, 16.316], [10.008, 7.584, 24.338], [7.454, 8.296, 26.15], [6.179, 7.17, 25.199], [3.453, 2.312, 18.835], [10.122, 10.725, 24.084], [1.746, 4.106, 24.086], [2.222, 9.201, 26.039], [7.15, 2.488, 23.486], [5.433, 3.571, 17.533], [0.868, 7.476, 25.799], [1.965, 7.365, 24.1], [10.642, 6.995, 20.405], [3.912, 5.639, 20.597], [3.096, 8.636, 22.475], [2.134, 5.581, 26.108], [3.818, 9.11, 20.52], [6.995, 7.443, 16.795], [2.54, 10.058, 16.406], [0.85, 0.747, 21.98], [7.967, 7.425, 21.001], [8.961, 5.793, 24.34], [10.549, 4.345, 15.06], [1.853, 3.493, 18.866], [5.014, 9.026, 15.602], [1.347, 7.454, 22.142], [3.265, 5.726, 24.4], [0.753, 3.938, 25.78], [10.476, 2.858, 17.972], [8.624, 9.093, 24.745], [10.137, 1.973, 26.067], [3.787, 4.623, 16.696], [9.33, 0.784, 20.695], [0.326, 9.252, 21.664], [7.621, 10.886, 24.743], [9.495, 2.569, 19.764], [10.158, 5.764, 26.12], [2.83, 10.834, 20.994], [5.638, 8.941, 23.962], [7.674, 7.456, 23.76], [2.648, 3.914, 20.737], [4.183, 7.317, 25.46], [4.549, 0.574, 24.647], [5.678, 1.76, 20.004], [5.0, 7.316, 20.798], [1.083, 3.96, 22.119], [5.182, 4.328, 21.348], [7.433, 9.598, 19.249], [0.929, 10.823, 25.673], [3.425, 9.608, 15.088], [9.992, 8.733, 15.415], [7.79, 9.668, 22.447], [9.942, 8.876, 18.853], [1.175, 7.042, 17.673], [4.693, 9.039, 18.675], [5.111, 4.926, 13.056], [7.45, 5.983, 17.772], [5.424, 9.797, 21.586], [0.995, 2.024, 20.278], [1.925, 3.976, 16.872], [2.643, 5.753, 22.298], [2.451, 7.436, 20.313], [2.055, 9.325, 18.906], [3.061, 8.349, 11.478], [7.273, 3.594, 12.253], [10.614, 4.338, 20.274], [7.655, 2.128, 18.287], [6.316, 9.316, 17.756], [8.884, 6.218, 18.669], [0.952, 8.012, 19.018], [10.614, 2.957, 16.01], [5.951, 2.124, 18.336], [1.177, 1.832, 15.347], [8.602, 9.555, 14.927], [5.038, 2.364, 12.794], [9.086, 2.266, 15.84], [4.494, 6.251, 15.854], [8.141, 3.939, 20.147], [5.83, 7.049, 14.639], [3.359, 5.14, 18.677], [4.848, 1.948, 22.57], [6.168, 5.718, 18.832]]}, "run_times": ["melt and quench of 2 cells with the learned potential PET-MAD, 64 runs (177 atoms): 2,389 to 5,946 s each on 4 vCPUs (AMD EPYC, Intel Xeon).", "r²SCAN relaxation, 128 runs (177 atoms): 175 to 1,146 s each on 16 vCPUs (AMD EPYC, Intel Xeon).", "HSE06 single point, 2 runs (177 atoms): 829 to 1,433 s each on 16 vCPUs (AMD EPYC, Intel Xeon)."]}